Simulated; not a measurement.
{"material": "amorphous SiO₂/largely crystalline HfO₂ with an oxide layer of 75% Yb and 25% Ta", "family": "dipole layers between amorphous silica and largely crystalline hafnia", "design": {"dopant": "Yb", "codopant": "Ta", "share": 25}, "added_cations_1e14_per_cm2": {"Ta": 1.81, "Yb": 5.44}, "method": "Learned potentials made this structure. NEP89 quenched the two films, and PET-MAD relaxed them, and then, with every mass set to 25 u, melted the middle of the stack at 5000 K, held it at 3200 K for 4.5 ps, cooled it to 1400 K in 9 ps and then to 100 K, and relaxed it. r²SCAN in VASP at 420 eV (PAW, Γ point, dipole correction) then relaxed it for up to 12 steps, towards 0.12 eV/Å. Atoms tagged 0 stayed where the potentials put them, and those tagged 2 moved as one body. A threshold shift is the vacuum step of a blank, which is the same stack with a layer of HfO₂, less this stack's. The learned potential is poor for open 4f shells, so it melted Lu in place of Yb, and only the DFT relaxation tells the two apart. There Yb is trivalent, with its 4f electrons held in the core, so their levels are left out of the gap. Our DFT code has no PAW file of Eu, Gd or Yb with 4f in the core, so VASP calculated these cells. The undoped ones are our DFT code's.", "check_against_measurements": "This method missed its check: for six elements, differences between mean shifts were 0.32 V off, where 0.25 was allowed and predicting no change gives 0.44. That supports a large change's direction, and not its size. The other quantities are unchecked. No measured shift was compared for Yb.", "limits": "There is no silicon channel, gate metal or fixed charge, and the layer was put at the interface by hand. The potentials have no explicit long-range electrostatics. PET-MAD's energies favour large dipoles more than r²SCAN's do, so it probably exaggerates differences between layers. The slab's free faces can set its gap. The melt's height is fixed by an assumed volume for each oxide, which the added thickness mostly repeats.", "note": "This is one small glass. Its step scatters from glass to glass by 0.6 to 1.2 V, depending on the layer, so only the mean of many is a prediction. A state's shares are of its weight inside VASP's PAW spheres, and another division would give other shares.", "zero_of_the_shifts": "The blank only adds HfO₂ to HfO₂, which should shift nothing, yet its vacuum step lies 0.26 ± 0.05 V from that of the stack with no layer, for an unknown cause. So the zero of these shifts is unsure by about that much, and those from the blank were mostly more negative than the measured ones.", "threshold_shift_of_all_cells_V": {"mean": 0.003, "standard_error": 0.075, "cells": 128, "mean_from_the_stack_with_no_layer": 0.268}, "r2SCAN": {"vacuum_step_hafnia_less_silica_eV": -1.141, "slab_gap_eV": 3.933, "highest_filled_state_shares": {"Si": 0.0, "O": 0.95, "Hf": 0.05, "Yb": 0.0, "Ta": 0.0}, "lowest_empty_state_shares": {"Si": 0.0, "O": 0.13, "Hf": 0.2, "Yb": 0.03, "Ta": 0.64}, "threshold_shift_V": -0.367, "largest_force_left_eV_per_angstrom": 0.118, "dopants": {"Ta": {"effective_coordination_number": 4.87, "oxygen_bond_angstrom": 1.943, "share_of_its_oxygens_on_Si": 0.2, "share_of_its_oxygens_on_Hf": 0.6}, "Yb": {"effective_coordination_number": 5.4, "oxygen_bond_angstrom": 2.206, "share_of_its_oxygens_on_Si": 0.38, "share_of_its_oxygens_on_Hf": 0.62}}, "Si_O_Si_bridges": 40, "oxygens_on_one_Si": 16, "O_O_bonds": 0}, "structure_from_the_learned_potentials": {"cell_angstrom": [10.5, 10.5, 29.0], "elements": "Si O O O O O O Si O Si O O Si O Si Si O O O O O O O Si O Si Si Si O Si O O Si O Si O O O Si Si O O O O O O Si Si O O O O O O Si Si O O O O O Si Si O O O O Si O Si O Si O Hf Hf O Hf Hf Hf O O Hf Hf O O Hf Hf O Hf O O O O O O O Hf O Hf Hf O O O Hf O O O O O O Hf O O Hf O O O Hf O O O Hf O O O Hf O Hf O O O O O O O Hf Hf O Hf Hf O O O O O O O O Yb O O Yb O O Yb O Yb O Yb Ta O O Ta O O Yb", "tags": "0001010101010001011001101010100111000001011010011110001100101100101111101222212122212212112121222111122122112211111112222221122111212121122121111111111111111111111111", "positions_angstrom": [[4.192, 7.309, 6.144], [10.113, 2.678, 6.82], [5.676, 0.878, 5.022], [5.813, 3.131, 12.14], [7.445, 2.252, 6.528], [6.465, 5.797, 13.542], [2.158, 2.069, 6.299], [5.703, 9.826, 10.95], [2.629, 6.923, 5.917], [4.511, 2.192, 11.736], [1.363, 6.406, 8.245], [2.426, 5.49, 10.527], [7.486, 5.762, 8.479], [6.693, 7.176, 8.366], [5.198, 10.013, 5.841], [8.339, 0.312, 9.657], [8.448, 8.192, 6.278], [7.785, 5.182, 9.978], [9.319, 8.545, 11.94], [10.499, 6.681, 5.877], [5.989, 3.708, 5.154], [3.682, 2.738, 10.416], [0.812, 7.468, 10.658], [3.377, 1.341, 7.095], [1.302, 9.754, 11.641], [1.363, 6.176, 6.617], [0.125, 8.123, 14.883], [5.959, 2.256, 5.905], [3.439, 9.691, 13.827], [1.162, 3.162, 6.98], [6.44, 9.789, 6.863], [8.914, 5.517, 12.383], [1.101, 6.14, 9.832], [0.02, 9.735, 15.311], [8.837, 1.728, 7.125], [5.156, 6.067, 5.785], [8.263, 9.516, 8.681], [6.666, 4.734, 7.525], [5.213, 7.354, 8.982], [10.193, 1.825, 11.346], [4.788, 8.552, 5.238], [4.235, 5.029, 12.41], [4.856, 6.174, 10.015], [4.737, 2.256, 7.005], [6.966, 0.223, 10.491], [1.644, 3.34, 8.536], [6.424, 5.077, 5.931], [5.883, 5.504, 20.249], [7.09, 8.186, 16.992], [5.296, 3.817, 14.658], [9.253, 3.141, 11.193], [8.926, 6.031, 7.795], [8.643, 1.626, 8.733], [3.774, 10.405, 6.511], [5.559, 4.443, 13.176], [9.072, 4.755, 10.952], [4.245, 7.67, 7.742], [7.83, 5.786, 5.43], [5.204, 8.81, 9.788], [1.404, 4.589, 6.294], [3.63, 7.462, 11.978], [0.433, 8.46, 11.89], [8.938, 6.659, 6.285], [8.978, 0.225, 6.513], [9.17, 7.326, 14.69], [2.813, 1.052, 8.592], [10.384, 5.123, 10.083], [2.347, 2.287, 9.586], [1.236, 1.962, 10.742], [3.762, 6.022, 11.235], [6.01, 8.818, 12.231], [8.029, 9.513, 7.07], [1.062, 9.205, 20.332], [9.524, 1.473, 23.551], [4.276, 9.306, 22.45], [0.777, 7.867, 23.974], [6.025, 1.471, 23.551], [0.813, 3.663, 16.897], [9.524, 6.722, 23.55], [5.572, 6.959, 19.692], [2.526, 8.189, 22.157], [7.774, 9.309, 22.453], [2.525, 6.719, 23.547], [4.233, 9.49, 20.167], [0.772, 5.426, 23.916], [0.775, 4.055, 22.448], [2.677, 6.212, 16.515], [7.77, 5.429, 23.923], [2.415, 0.364, 19.881], [9.418, 7.271, 18.771], [7.776, 2.621, 23.977], [6.04, 8.652, 14.737], [6.025, 2.941, 22.162], [7.618, 0.72, 15.722], [7.776, 7.87, 23.978], [4.274, 7.867, 23.976], [7.773, 4.059, 22.451], [2.098, 9.86, 18.089], [6.678, 2.727, 16.038], [8.118, 8.802, 18.567], [2.412, 2.151, 17.34], [2.525, 2.939, 22.156], [4.273, 2.618, 23.976], [4.22, 8.051, 18.666], [7.77, 0.18, 23.926], [9.513, 0.22, 21.966], [7.405, 9.413, 20.302], [4.591, 9.221, 17.11], [0.777, 2.617, 23.975], [2.52, 0.215, 21.965], [3.703, 3.352, 18.568], [10.298, 1.699, 16.938], [2.386, 7.278, 18.465], [6.145, 0.597, 19.929], [2.362, 4.478, 15.597], [0.87, 7.93, 13.44], [4.157, 1.589, 19.63], [0.775, 9.305, 22.449], [9.524, 8.194, 22.162], [6.02, 0.218, 21.966], [0.772, 0.176, 23.918], [4.275, 4.056, 22.449], [2.522, 5.465, 21.964], [7.751, 1.694, 20.011], [4.647, 4.423, 20.154], [6.025, 6.719, 23.55], [6.019, 5.468, 21.964], [0.67, 8.312, 18.665], [0.007, 3.45, 15.034], [3.919, 6.971, 14.852], [4.275, 0.176, 23.921], [2.286, 4.703, 18.054], [6.026, 8.192, 22.162], [0.805, 1.454, 19.732], [9.512, 5.469, 21.965], [8.553, 4.81, 18.111], [9.451, 1.716, 18.93], [9.524, 2.943, 22.162], [2.525, 1.47, 23.549], [1.228, 0.37, 16.596], [4.274, 5.425, 23.92], [1.08, 7.546, 16.122], [7.972, 2.896, 17.615], [1.925, 1.172, 14.988], [7.946, 3.119, 14.552], [7.326, 4.947, 19.797], [4.704, 0.555, 11.442], [9.753, 9.934, 18.251], [9.45, 1.624, 14.769], [4.513, 6.419, 17.308], [3.526, 2.202, 13.029], [2.039, 0.638, 12.917], [5.0, 3.362, 17.189], [6.687, 10.485, 18.081], [9.071, 4.969, 14.759], [10.091, 3.634, 18.798], [3.534, 2.639, 15.25], [10.46, 1.496, 12.902], [6.019, 6.629, 15.852], [6.114, 10.027, 16.22], [10.04, 5.248, 16.79], [7.419, 5.105, 16.405], [4.418, 8.254, 13.533], [9.512, 0.506, 10.725], [5.161, 1.137, 15.765], [7.906, 7.47, 12.873]]}, "structure_after_r2SCAN": {"cell_angstrom": [10.5, 10.5, 29.0], "elements": "Si O O O O O O Si O Si O O Si O Si Si O O O O O O O Si O Si Si Si O Si O O Si O Si O O O Si Si O O O O O O Si Si O O O O O O Si Si O O O O O Si Si O O O O Si O Si O Si O Hf Hf O Hf Hf Hf O O Hf Hf O O Hf Hf O Hf O O O O O O O Hf O Hf Hf O O O Hf O O O O O O Hf O O Hf O O O Hf O O O Hf O O O Hf O Hf O O O O O O O Hf Hf O Hf Hf O O O O O O O O Yb O O Yb O O Yb O Yb O Yb Ta O O Ta O O Yb", "tags": "0001010101010001011001101010100111000001011010011110001100101100101111101222212122212212112121222111122122112211111112222221122111212121122121111111111111111111111111", "positions_angstrom": [[4.192, 7.309, 6.144], [10.113, 2.678, 6.82], [5.676, 0.878, 5.022], [5.824, 3.046, 12.057], [7.445, 2.252, 6.528], [6.484, 5.636, 13.491], [2.158, 2.069, 6.299], [5.7, 9.802, 10.918], [2.629, 6.923, 5.917], [4.503, 2.144, 11.657], [1.363, 6.406, 8.245], [2.383, 5.408, 10.477], [7.486, 5.762, 8.479], [6.693, 7.176, 8.366], [5.198, 10.013, 5.841], [8.339, 0.303, 9.651], [8.448, 8.192, 6.278], [7.764, 5.149, 9.965], [9.231, 8.522, 11.973], [10.499, 6.681, 5.877], [5.989, 3.708, 5.154], [3.699, 2.748, 10.356], [0.637, 7.327, 10.646], [3.377, 1.341, 7.095], [1.266, 9.588, 11.608], [1.363, 6.176, 6.617], [-0.007, 7.981, 14.806], [5.959, 2.256, 5.905], [3.384, 9.591, 13.74], [1.162, 3.162, 6.98], [6.44, 9.789, 6.863], [8.904, 5.451, 12.332], [1.047, 6.051, 9.798], [-0.081, 9.602, 15.169], [8.837, 1.728, 7.125], [5.156, 6.067, 5.785], [8.263, 9.516, 8.681], [6.666, 4.734, 7.525], [5.213, 7.354, 8.982], [10.198, 1.773, 11.304], [4.788, 8.552, 5.238], [4.251, 4.966, 12.311], [4.842, 6.133, 9.956], [4.737, 2.256, 7.005], [6.989, 0.201, 10.525], [1.644, 3.34, 8.536], [6.424, 5.077, 5.931], [5.717, 5.245, 20.028], [6.897, 7.934, 16.874], [5.19, 3.718, 14.558], [9.232, 3.07, 11.169], [8.926, 6.031, 7.795], [8.643, 1.626, 8.733], [3.774, 10.405, 6.511], [5.538, 4.333, 13.093], [9.057, 4.686, 10.909], [4.245, 7.67, 7.742], [7.83, 5.786, 5.43], [5.206, 8.816, 9.741], [1.404, 4.589, 6.294], [3.554, 7.39, 11.858], [0.341, 8.336, 11.877], [8.938, 6.659, 6.285], [8.978, 0.225, 6.513], [9.04, 7.2, 14.638], [2.813, 1.052, 8.592], [10.359, 4.987, 9.998], [2.35, 2.289, 9.568], [1.256, 1.916, 10.724], [3.73, 5.944, 11.149], [5.952, 8.758, 12.168], [8.029, 9.513, 7.07], [0.897, 8.969, 20.097], [9.333, 1.211, 23.31], [4.085, 9.044, 22.21], [0.586, 7.605, 23.734], [5.834, 1.209, 23.311], [0.647, 3.465, 16.727], [9.333, 6.46, 23.309], [5.44, 6.708, 19.474], [2.335, 7.928, 21.917], [7.582, 9.047, 22.213], [2.334, 6.457, 23.306], [4.048, 9.23, 19.96], [0.58, 5.165, 23.676], [0.584, 3.794, 22.208], [2.519, 6.012, 16.383], [7.579, 5.167, 23.683], [2.256, 0.101, 19.668], [9.276, 7.073, 18.578], [7.585, 2.359, 23.737], [5.989, 8.394, 14.594], [5.834, 2.68, 21.921], [7.491, 0.479, 15.525], [7.585, 7.609, 23.737], [4.083, 7.606, 23.735], [7.582, 3.797, 22.211], [1.94, 9.647, 17.872], [6.548, 2.54, 15.88], [7.955, 8.556, 18.403], [2.274, 1.96, 17.154], [2.334, 2.677, 21.916], [4.082, 2.356, 23.735], [4.089, 7.818, 18.46], [7.579, -0.082, 23.685], [9.322, -0.042, 21.726], [7.205, 9.174, 20.1], [4.429, 8.997, 16.903], [0.586, 2.356, 23.734], [2.329, -0.047, 21.724], [3.534, 3.116, 18.388], [10.188, 1.478, 16.741], [2.252, 7.08, 18.292], [5.984, 0.379, 19.72], [2.199, 4.306, 15.441], [0.773, 7.734, 13.391], [3.994, 1.34, 19.414], [0.584, 9.044, 22.209], [9.332, 7.932, 21.922], [5.829, -0.043, 21.725], [0.58, -0.085, 23.678], [4.084, 3.795, 22.208], [2.33, 5.203, 21.724], [7.593, 1.448, 19.79], [4.468, 4.178, 19.942], [5.834, 6.457, 23.31], [5.828, 5.206, 21.723], [0.516, 8.1, 18.407], [-0.163, 3.266, 14.888], [3.773, 6.822, 14.725], [4.084, -0.086, 23.681], [2.123, 4.484, 17.888], [5.835, 7.93, 21.922], [0.662, 1.204, 19.495], [9.321, 5.207, 21.724], [8.418, 4.538, 17.943], [9.304, 1.424, 18.712], [9.333, 2.682, 21.922], [2.334, 1.208, 23.308], [1.184, 0.234, 16.402], [4.083, 5.164, 23.68], [0.906, 7.399, 16.073], [7.85, 2.63, 17.416], [1.885, 1.035, 14.809], [7.796, 2.915, 14.389], [7.16, 4.655, 19.604], [4.671, 0.518, 11.348], [9.544, 9.737, 18.098], [9.315, 1.416, 14.629], [4.349, 6.172, 17.142], [3.504, 2.147, 12.931], [2.034, 0.548, 12.765], [4.842, 3.149, 17.028], [6.535, 10.271, 17.89], [8.908, 4.778, 14.605], [9.933, 3.366, 18.602], [3.437, 2.519, 15.131], [10.459, 1.38, 12.836], [5.881, 6.394, 15.734], [5.98, 9.831, 16.052], [9.879, 5.04, 16.64], [7.263, 4.845, 16.266], [4.325, 8.124, 13.445], [9.566, 0.447, 10.652], [5.043, 0.966, 15.606], [7.806, 7.418, 12.856]]}, "run_times": ["melt and quench of 2 cells with the learned potential PET-MAD, 64 runs (166 atoms): 2,061 to 5,567 s each on 4 vCPUs (AMD EPYC, Intel Xeon).", "r²SCAN relaxation in VASP, 128 runs (166 atoms): 935 to 7,889 s each on 16 vCPUs (AMD EPYC, Intel Xeon).", "HSE06 single point in VASP, 4 runs (166 atoms): 1,552 to 1,945 s each on 16 vCPUs (AMD EPYC)."]}